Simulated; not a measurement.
{"material": "amorphous Sb₅₈Te₄₂", "family": "selector and phase-change alloys", "design": {"base": "Te", "second": "Sb", "second_percent": 58, "third": null, "third_percent": 0, "fourth": null, "fourth_percent": 0}, "nominal_atomic_percent": {"Sb": 58.0, "Te": 42.0}, "method": "One cell of this glass, which learned potentials quenched from the melt and DFT then relaxed. One cell's values scatter about the glass's. The melts were cooled under a load, which was chosen to bring six trial glasses near their measured densities. So fast a quench leaves more disorder than a real glass has, and the composition may really crystallise or unmix. VASP then calculated the cells in r²SCAN+rVV10 at one k-point, without spin. A cell counts as relaxed if no force is over 0.15 eV/Å. A learned potential proposes how the ions follow a strain or a field, and directions in which it slides are pinned. That can leave one cell's modulus a fifth too high. The moduli are Voigt's averages, an upper bound. Neighbours are counted within 0.4 Å of the sum of their covalent radii but not across four-membered rings, and their means are over the atoms. The mean bond length averages each kind of bond's median. The formation energy is from the elements' crystals and molecules, whose runs had their own cutoff and k-meshes, with no correction. The electrons' responses are plain r²SCAN's. The spectrum is of independent electrons on a finer mesh, with the empty bands raised by HSE06's shift. Tauc's line is fitted where α is 100,000 to 400,000 per cm. The index is at 1550 nm, from that spectrum alone. The index leaves out the defects' absorption, below the Tauc gap or under 0.25 eV in r²SCAN. A nearly gapless cell's index can be a fifth from the others'.", "check_against_measurements": {"summary": "Against measurements on chalcogenide films and glasses, this method's mean error, and its root-mean-square error in a change, were: density 3% low and 4% (32 cases, and 1 with no value); Young's modulus 14% low and 20% (32 cases); index 7% high and 11% (18 cases); dielectric constant κ 4% high and 24% (8 cases, and 2 with no value); Tauc gap 22% low and 29% (27 cases). Over amorphous materials of all sorts, they were 1% high and 2% for 50 bond lengths, and 1% high and 13% for 53 coordination numbers. Between like materials the Tauc gap did no better than predicting no change. There were too few cases to judge dielectric constant κ. No formation energy or thermal conductivity was compared.", "properties": {"density": {"bar": "met", "least_change_taken_as_resolved": "10%"}, "Young's modulus": {"bar": "missed, with an error in a change of 20%, against a bar of 13% and 44% for predicting no change", "least_change_taken_as_resolved": "22%"}, "refractive index": {"bar": "missed, with an error in a change of 11%, against a bar of 3.5% and 22% for predicting no change", "least_change_taken_as_resolved": "13%"}, "mean bond length": {"bar": "missed, with an error in a change of 2.7% among films, against a bar of 2% and 22% for predicting no change", "least_change_taken_as_resolved": "4%"}, "mean coordination number": {"bar": "missed, with an error in a change of 13% (15% among films), against a bar of 10% and 69% for predicting no change", "least_change_taken_as_resolved": "17%"}}, "failed": {"Tauc gap, between like materials": "an error in a change of 29%, against a bar of 9% and 24% for predicting no change"}}, "atoms_in_the_cell": {"Sb": 58, "Te": 42}, "density_g_per_cm3": 5.992, "youngs_modulus_gpa": 25.416, "mean_coordination": 2.84, "mean_bond_length_angstrom": 2.91, "formation_energy_ev_per_atom": 0.04, "refractive_index": 5.808, "tauc_gap_ev": 0.475, "bulk_modulus_gpa": 19.241, "shear_modulus_gpa": 9.929, "electronic_dielectric_constant": 26.107, "hse06_gap_between_levels_at_gamma_ev": 0.672, "failures": [], "structure_from_the_learned_potential": {"cubic_cell_side_angstrom": 14.82, "positions_angstrom": {"Sb": [[5.682, 3.427, 4.074], [7.39, 1.213, 13.997], [14.711, 3.154, 8.42], [11.231, 9.111, 5.808], [8.345, 12.568, 7.518], [6.807, 1.464, 7.462], [4.739, 4.314, 0.012], [3.769, 13.961, 12.609], [8.194, 10.038, 6.15], [2.345, 12.682, 10.446], [3.345, 12.522, 0.77], [10.576, 0.846, 4.91], [8.223, 2.864, 5.38], [13.975, 1.878, 2.946], [3.707, 4.83, 10.693], [12.944, 8.034, 14.385], [12.849, 6.934, 8.848], [10.796, 13.963, 10.984], [8.945, 5.412, 6.654], [10.497, 3.251, 1.0], [5.344, 7.264, 11.104], [1.968, 14.696, 7.056], [4.241, 2.56, 6.575], [4.174, 10.158, 6.614], [9.594, 12.126, 3.059], [8.368, 14.771, 3.222], [4.495, 0.912, 3.114], [0.648, 0.191, 12.999], [13.323, 13.92, 9.573], [1.673, 14.316, 4.095], [4.797, 5.071, 7.88], [5.947, 7.398, 13.918], [5.645, 10.728, 10.235], [14.289, 6.486, 12.368], [8.16, 6.617, 10.746], [8.978, 11.971, 0.135], [3.115, 11.887, 3.61], [11.591, 3.321, 3.693], [1.468, 4.505, 2.569], [6.001, 12.1, 12.791], [6.321, 8.548, 7.721], [9.687, 9.146, 0.68], [13.226, 2.746, 0.292], [13.836, 11.589, 1.387], [8.144, 5.068, 13.24], [3.01, 9.939, 11.005], [2.336, 6.509, 6.915], [2.029, 9.352, 8.357], [11.407, 9.123, 12.125], [5.105, 0.594, 10.434], [14.175, 12.683, 4.918], [13.208, 5.787, 4.897], [7.009, 10.874, 3.642], [0.603, 10.444, 3.53], [2.203, 8.33, 1.131], [10.684, 3.136, 9.84], [0.68, 4.712, 14.285], [12.457, 11.292, 8.435]], "Te": [[5.817, 3.26, 12.039], [14.55, 12.499, 11.778], [0.973, 5.902, 9.522], [14.138, 0.831, 6.648], [14.071, 8.212, 6.25], [14.431, 6.63, 2.244], [13.735, 9.441, 10.405], [8.095, 8.96, 12.791], [10.194, 0.629, 8.564], [12.432, 14.232, 2.947], [9.732, 0.18, 0.499], [1.909, 2.967, 12.47], [10.212, 8.106, 8.316], [11.47, 11.813, 13.569], [5.869, 13.904, 1.291], [3.258, 2.022, 0.776], [1.011, 14.213, 0.943], [10.551, 6.786, 4.229], [12.042, 9.597, 2.545], [0.821, 11.926, 7.574], [4.528, 9.77, 14.817], [7.57, 14.15, 11.576], [12.126, 4.295, 7.338], [7.183, 3.55, 1.242], [3.941, 5.945, 2.383], [11.601, 5.974, 11.398], [4.894, 13.007, 8.638], [9.647, 2.683, 12.636], [6.541, 14.093, 5.505], [10.787, 12.694, 6.076], [1.284, 4.254, 5.471], [6.46, 6.546, 5.606], [13.364, 2.331, 10.784], [10.342, 6.092, 0.24], [7.651, 8.376, 2.466], [2.445, 6.903, 13.473], [12.73, 0.351, 13.813], [2.093, 1.301, 9.69], [0.343, 9.96, 14.239], [9.956, 11.433, 9.912], [3.511, 8.266, 4.643], [7.732, 4.184, 9.048]]}}, "structure_relaxed_by_dft": {"cubic_cell_side_angstrom": 15.099, "positions_angstrom": {"Sb": [[5.662, 3.397, 4.026], [7.642, 1.067, 14.295], [0.211, 3.011, 8.741], [11.513, 9.184, 5.953], [8.212, 13.08, 7.704], [6.942, 1.643, 7.519], [4.743, 4.019, 15.013], [3.804, 14.287, 12.597], [8.337, 10.436, 6.552], [2.448, 12.901, 10.397], [3.42, 12.535, 1.06], [10.522, 1.222, 4.845], [8.287, 3.087, 5.402], [14.184, 1.895, 2.815], [4.072, 4.918, 10.816], [13.145, 8.316, 14.595], [12.913, 6.766, 9.129], [11.148, 14.29, 10.939], [9.294, 5.552, 6.855], [10.81, 3.249, 0.92], [5.523, 7.328, 11.731], [2.004, 14.796, 6.875], [4.393, 2.77, 6.69], [4.181, 10.106, 7.053], [9.587, 12.555, 3.523], [8.418, 0.088, 3.139], [4.352, 0.854, 3.183], [0.591, 0.805, 12.296], [13.569, 13.883, 9.342], [1.477, 14.605, 4.041], [4.9, 5.391, 7.697], [6.273, 7.423, 14.54], [5.725, 10.739, 10.74], [14.462, 6.753, 12.555], [8.321, 6.722, 11.259], [9.233, 11.973, 14.961], [3.036, 12.215, 3.875], [11.886, 3.482, 3.576], [1.395, 4.642, 2.56], [5.84, 12.287, 13.233], [6.537, 8.694, 8.025], [10.233, 9.487, 1.21], [13.536, 2.782, 0.113], [14.312, 12.122, 1.214], [8.239, 4.854, 13.562], [2.965, 10.256, 11.402], [2.532, 6.766, 6.567], [1.998, 9.254, 8.877], [11.539, 9.343, 12.364], [5.603, 0.297, 10.633], [14.243, 13.025, 4.932], [13.409, 5.81, 5.005], [7.072, 11.176, 4.077], [0.497, 10.874, 3.5], [2.231, 8.461, 1.219], [10.531, 3.238, 9.929], [0.635, 5.086, 14.531], [12.509, 11.251, 8.551]], "Te": [[5.823, 2.811, 12.482], [14.947, 13.08, 11.707], [1.819, 6.497, 9.784], [14.673, 1.155, 6.663], [14.173, 8.295, 6.367], [14.55, 6.717, 2.377], [13.792, 9.696, 10.614], [8.28, 9.029, 13.289], [10.368, 0.749, 8.611], [12.692, 14.601, 2.861], [9.893, 14.809, 0.578], [2.12, 3.555, 12.675], [10.449, 8.037, 8.524], [11.718, 11.995, 13.607], [5.8, 14.146, 1.42], [3.057, 1.963, 0.897], [1.122, 14.068, 0.308], [10.762, 6.834, 4.394], [12.187, 10.282, 3.056], [0.882, 12.196, 7.412], [4.674, 9.719, 0.257], [7.766, 14.058, 12.045], [12.275, 4.305, 7.628], [7.173, 3.31, 1.272], [3.86, 6.065, 2.333], [11.826, 5.962, 11.715], [5.21, 12.896, 8.876], [9.839, 2.53, 12.884], [6.545, 14.543, 5.682], [10.656, 13.164, 6.102], [1.408, 4.395, 5.44], [6.76, 6.758, 5.851], [13.654, 2.134, 10.877], [10.36, 5.924, 0.192], [7.969, 8.799, 2.769], [2.437, 7.152, 13.844], [13.218, 0.32, 14.024], [2.323, 1.402, 9.823], [0.272, 10.134, 14.5], [10.077, 11.806, 9.946], [3.863, 8.502, 4.675], [7.929, 4.335, 9.325]]}}, "run_times": ["melt and quench on a learned NEP in LAMMPS, and an anneal on PET-MAD-S 1.6, 6 runs (100 atoms): 1,549 to 1,706 s each on 4 vCPUs (AMD EPYC).", "r²SCAN+rVV10 relaxation in VASP, 6 runs (100 atoms): 761 to 1,752 s each on 16 vCPUs (AMD EPYC).", "r²SCAN response to a field in VASP (100 atoms): 15,317 s on 16 vCPUs (AMD EPYC).", "r²SCAN+rVV10 force constants in VASP (100 atoms): 723 s on 16 vCPUs (AMD EPYC).", "r²SCAN+rVV10 elastic constants in VASP, 6 runs (100 atoms): 1,258 to 2,145 s each on 16 vCPUs (AMD EPYC).", "HSE06 levels in VASP, 4 runs (100 atoms): 147 to 256 s each on 16 vCPUs (AMD EPYC).", "r²SCAN optical spectrum in VASP, 4 runs (100 atoms): 473 to 1,103 s each on 16 vCPUs (AMD EPYC).", "r²SCAN response to a field in VASP, with no result, 3 runs: 87 to 118 s each on 16 vCPUs (AMD EPYC)."]}